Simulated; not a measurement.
{"material": "ZrSeS on WTe₂", "family": "stacked monolayers of transition-metal dichalcogenides", "design": {"first": "WTe2", "second": "ZrSeS"}, "what": "The band offsets of one monolayer on another. The barrier for an electron is the second sheet's conduction edge less the first's, and for a hole the first's valence edge less the second's. Where a sheet's two faces are of different elements, the one named last faces the other sheet. A polar sheet's free structure may be given either way up. No sheet's stability was tested. Structures are Cartesian, in Å.", "method": "Each free sheet is relaxed in r²SCAN+rVV10 within its structure type, after a rough relaxation in PBEsol. Its band edges against the vacuum are HSE06's, with r²SCAN's shift by spin–orbit coupling. A slightly strained common cell, relaxed in r²SCAN+rVV10, adds the dipole that joining makes. It stands for a twisted or incommensurate stack, on which the spacing and binding depend. The sheets' mixing of states and screening of each other are left out, as are excitons, and an alloy is one ordered cell. All is in VASP, without spin polarisation.", "check_against_measurements": {"summary": "Five measured barriers for electrons, all between dichalcogenides of Mo, W or Pt, were missed by 0.07 eV on average, and the difference between two that share a sheet by 0.13 eV, against 0.29 for predicting no change. Three are differences of excitons' energies that neglect their binding, so are probably too small (Baranowski 2017, Catanzaro 2023, Zhao 2024), one is converted from a valence offset (Li 2021, with Goryca 2019's gaps), and the only one from tunnelling spectra was missed by 0.26 eV (Zhang 2025). No polar sheet, no sheet of Zr, Hf or Pd, and no gap or binding energy was checked.", "properties": {"barrier for electrons": {"bar": "missed, with only five measured junctions and four independent changes, where it asks for six of each (their error in a change was 0.13 eV, against 0.29 for predicting none)", "least_change_taken_as_resolved": "0.3 eV"}}, "failed": {"barrier for holes": "an error in a change of 1.12 eV, against a bar of 0.35 and 1.07 for predicting no change, mostly through three doubtful measurements among nine"}}, "warnings": ["This is the prismatic form of WTe₂. The monolayer that is grown has the distorted 1T′ structure instead, with a far smaller gap (Tang et al., arXiv:1703.03151)."], "caution": "Some of these results are doubtful; see the notes after them.", "first": {"name": "WTe2", "formula": "WTe2", "structure_type": "trigonal prisms, like MoS₂", "edges_against_the_facing_vacuum_eV": {"r2SCAN": {"valence": -4.834, "conduction": -3.668}, "HSE06": {"valence": -4.999, "conduction": -3.532}, "HSE06_with_spin_orbit_shift": {"valence": -4.718, "conduction": -3.578}}, "edges_in_this_cell's_zone": ["K", "K"], "gap_eV": 1.139, "least_direct_gap_eV": 1.139, "vacuum_rise_from_far_to_facing_side_eV": -0.0, "before_relaxing": {"symbols": ["Te", "W", "Te"], "cell": [[3.6025, 0.0, 0.0], [-1.80125, 3.119857, 0.0], [0.0, 0.0, 17.598054]], "positions": [[-0.0, 2.079904, 7.0], [0.0, 0.0, 8.799027], [-0.0, 2.079904, 10.598054]]}, "relaxed": {"symbols": ["Te", "W", "Te"], "cell": [[3.541878, 0.0, 0.0], [-1.770939, 3.067357, 0.0], [0.0, 0.0, 17.598324]], "positions": [[-0.0, 2.044904, 7.0], [-0.0, 0.0, 8.799162], [-0.0, 2.044904, 10.598324]]}}, "second": {"name": "ZrSeS", "formula": "ZrSeS", "structure_type": "octahedra, like CdI₂", "edges_against_the_facing_vacuum_eV": {"r2SCAN": {"valence": -6.17, "conduction": -5.092}, "HSE06": {"valence": -6.421, "conduction": -4.932}, "HSE06_with_spin_orbit_shift": {"valence": -6.305, "conduction": -4.929}}, "edges_in_this_cell's_zone": ["Γ", "M"], "gap_eV": 1.376, "least_direct_gap_eV": 1.981, "vacuum_rise_from_far_to_facing_side_eV": -0.084, "before_relaxing": {"symbols": ["S", "Zr", "Se"], "cell": [[3.6751, 0.0, 0.0], [-1.83755, 3.18273, 0.0], [0.0, 0.0, 17.151943]], "positions": [[-0.0, 2.12182, 7.0], [0.0, 0.0, 8.450097], [1.83755, 1.06091, 10.151943]]}, "relaxed": {"symbols": ["S", "Zr", "Se"], "cell": [[3.73564, 0.0, 0.0], [-1.86782, 3.235159, 0.0], [0.0, 0.0, 17.006284]], "positions": [[-0.0, 2.156773, 7.0], [-0.0, 0.0, 8.38677], [1.86782, 1.078386, 10.006284]]}}, "alignment": "type II or III, which this method doesn't settle. In the free sheets the conduction edge of ZrSeS is 0.21 eV below the valence edge of WTe₂, and with the dipole it is 0.02 eV above", "barriers_from_first_into_second_eV": {"electron": -1.122, "hole": 1.359}, "stack": {"principal_strains": [[0.0067, 0.0067], [-0.0066, -0.0066]], "spacing_A": 3.544, "rigid_binding_meV_per_A2": 15.83, "rise_of_second_sheet_by_the_dipole_eV": 0.228, "before_relaxing": {"symbols": ["Te", "W", "Te", "Te", "W", "Te", "Te", "W", "Te", "Te", "W", "Te", "Te", "W", "Te", "Te", "W", "Te", "Te", "W", "Te", "Te", "W", "Te", "Te", "W", "Te", "Te", "W", "Te", "Te", "W", "Te", "Te", "W", "Te", "Te", "W", "Te", "S", "Zr", "Se", "S", "Zr", "Se", "S", "Zr", "Se", "S", "Zr", "Se", "S", "Zr", "Se", "S", "Zr", "Se", "S", "Zr", "Se", "S", "Zr", "Se", "S", "Zr", "Se", "S", "Zr", "Se", "S", "Zr", "Se", "S", "Zr", "Se"], "cell": [[12.855812, 0.0, 0.0], [6.427905, 11.13346, 0.0], [0.0, 0.0, 24.096608]], "positions": [[11.372447, 8.849673, 7.0], [9.889085, 10.27704, 8.799162], [11.372447, 8.849673, 10.598324], [14.833628, 7.993254, 7.0], [13.350265, 9.42062, 8.799162], [14.833628, 7.993254, 10.598324], [5.438996, 7.136834, 7.0], [16.811445, 8.5642, 8.799162], [5.438996, 7.136834, 10.598324], [8.900176, 6.280414, 7.0], [7.416814, 7.70778, 8.799162], [8.900176, 6.280414, 10.598324], [12.361357, 5.423994, 7.0], [10.877994, 6.85136, 8.799162], [12.361357, 5.423994, 10.598324], [2.966725, 4.567574, 7.0], [14.339174, 5.99494, 8.799162], [2.966725, 4.567574, 10.598324], [6.427905, 3.711154, 7.0], [4.944542, 5.13852, 8.799162], [6.427905, 3.711154, 10.598324], [9.889085, 2.854734, 7.0], [8.405723, 4.2821, 8.799162], [9.889085, 2.854734, 10.598324], [13.350266, 1.998314, 7.0], [11.866903, 3.42568, 8.799162], [13.350266, 1.998314, 10.598324], [3.955634, 1.141894, 7.0], [2.472271, 2.56926, 8.799162], [3.955634, 1.141894, 10.598324], [7.416814, 0.285474, 7.0], [5.933451, 1.71284, 8.799162], [7.416814, 0.285474, 10.598324], [17.305899, 10.562513, 7.0], [9.394632, 0.85642, 8.799162], [17.305899, 10.562513, 10.598324], [7.911267, 9.706093, 7.0], [0.0, 0.0, 8.799162], [7.911267, 9.706093, 10.598324], [15.308446, 7.592306, 14.090324], [16.379764, 9.447883, 15.477094], [14.237129, 9.447883, 17.096608], [12.094493, 5.73673, 14.090324], [13.165811, 7.592306, 15.477094], [11.023176, 7.592307, 17.096608], [12.094494, 2.025576, 14.090324], [13.165812, 3.881153, 15.477094], [11.023176, 3.881153, 17.096608], [8.88054, 7.592306, 14.090324], [9.951858, 9.447883, 15.477094], [7.809223, 9.447883, 17.096608], [8.880541, 3.881153, 14.090324], [9.951858, 5.73673, 15.477094], [7.809223, 5.73673, 17.096608], [8.880541, 0.17, 14.090324], [9.951859, 2.025577, 15.477094], [7.809224, 2.025577, 17.096608], [5.666587, 5.73673, 14.090324], [6.737905, 7.592306, 15.477094], [4.59527, 7.592307, 17.096608], [5.666588, 2.025576, 14.090324], [6.737906, 3.881153, 15.477094], [4.59527, 3.881153, 17.096608], [12.094493, 9.447883, 14.090324], [6.737906, 0.17, 15.477094], [4.595271, 0.17, 17.096608], [2.452635, 3.881153, 14.090324], [3.523952, 5.73673, 15.477094], [14.237129, 5.73673, 17.096608], [2.452635, 0.17, 14.090324], [3.523953, 2.025577, 15.477094], [1.381318, 2.025577, 17.096608], [5.666587, 9.447883, 14.090324], [0.31, 0.17, 15.477094], [11.023177, 0.17, 17.096608]]}, "relaxed": {"symbols": ["Te", "W", "Te", "Te", "W", "Te", "Te", "W", "Te", "Te", "W", "Te", "Te", "W", "Te", "Te", "W", "Te", "Te", "W", "Te", "Te", "W", "Te", "Te", "W", "Te", "Te", "W", "Te", "Te", "W", "Te", "Te", "W", "Te", "Te", "W", "Te", "S", "Zr", "Se", "S", "Zr", "Se", "S", "Zr", "Se", "S", "Zr", "Se", "S", "Zr", "Se", "S", "Zr", "Se", "S", "Zr", "Se", "S", "Zr", "Se", "S", "Zr", "Se", "S", "Zr", "Se", "S", "Zr", "Se", "S", "Zr", "Se"], "cell": [[12.855812, 0.0, 0.0], [6.427905, 11.13346, 0.0], [0.0, 0.0, 24.15401]], "positions": [[11.372464, 8.849679, 7.000481], [9.888677, 10.277257, 8.791744], [11.368726, 8.846729, 10.578173], [14.833649, 7.993094, 7.000174], [13.349114, 9.421667, 8.789842], [14.83028, 7.996178, 10.574364], [5.439178, 7.136798, 7.000684], [16.811186, 8.565058, 8.79088], [5.438383, 7.139417, 10.583138], [8.899985, 6.280415, 7.000752], [7.416825, 7.707145, 8.792095], [8.900015, 6.27582, 10.582214], [12.36114, 5.423942, 7.0], [10.877057, 6.850348, 8.789703], [12.363184, 5.421246, 10.572376], [2.96675, 4.567374, 7.0003], [14.339599, 5.994973, 8.788546], [2.970184, 4.571406, 10.577092], [6.427865, 3.71106, 7.000298], [4.946138, 5.139194, 8.790836], [6.429112, 3.711752, 10.585365], [9.88893, 2.854472, 7.000389], [8.405781, 4.280413, 8.791137], [9.890385, 2.851794, 10.583058], [13.35028, 1.998078, 7.000633], [11.867041, 3.424274, 8.789942], [13.354845, 1.998492, 10.581835], [3.955558, 1.1419, 7.000647], [2.473834, 2.569678, 8.790605], [3.956717, 1.142891, 10.584724], [7.416908, 0.285434, 7.000601], [5.933059, 1.713417, 8.791372], [7.413142, 0.286031, 10.583445], [17.306023, 10.562466, 7.000864], [9.393663, 0.856446, 8.791268], [17.304178, 10.564495, 10.584606], [7.911167, 9.706099, 7.001167], [8.6e-05, -0.000105, 8.79264], [7.910875, 9.704641, 10.585929], [15.311032, 7.58978, 14.132017], [16.37912, 9.448535, 15.526574], [14.237967, 9.448381, 17.153587], [12.092663, 5.738903, 14.133996], [13.165495, 7.592921, 15.52748], [11.023057, 7.593145, 17.153645], [12.09116, 2.025672, 14.124963], [13.166145, 3.88139, 15.527589], [11.02251, 3.880665, 17.153575], [8.879907, 7.596964, 14.124327], [9.950557, 9.448523, 15.526427], [7.809321, 9.448221, 17.15401], [8.878005, 3.884463, 14.123178], [9.95271, 5.736288, 15.52687], [7.809225, 5.736841, 17.153626], [8.884672, 0.168743, 14.123447], [9.952575, 2.02511, 15.525169], [7.809582, 2.02543, 17.153417], [5.666448, 5.734064, 14.123762], [6.73899, 7.593683, 15.52488], [4.596858, 7.591962, 17.153769], [5.666088, 2.024099, 14.121807], [6.738166, 3.882098, 15.52565], [4.595826, 3.880634, 17.153512], [12.097479, 9.449963, 14.128819], [6.736863, 0.170391, 15.526105], [4.595103, 0.170461, 17.153641], [2.448356, 3.876913, 14.129503], [3.524908, 5.738371, 15.52744], [14.237444, 5.736121, 17.153478], [2.451681, 0.168687, 14.121774], [3.524166, 2.026931, 15.525123], [1.381103, 2.024364, 17.15381], [5.667614, 9.446797, 14.121276], [0.310243, 0.170092, 15.525717], [11.023421, 0.169422, 17.153867]]}}, "notes_on_the_results": {"warnings": ["Whatever its alignment is said to be, the junction has next to no gap, by HSE06's or r²SCAN's edges or at the k-points of the strained stack. Electrons can then cross between the sheets, which the stack's coarse k-mesh counts badly, so the dipole, the barriers and the type of alignment are unreliable."]}, "run_times": ["r²SCAN+rVV10 relaxation of a free sheet in VASP, on 9×9 k-points, 2 runs (3 atoms): 290 to 398 s each on 16 vCPUs (AMD EPYC, Intel Xeon).", "r²SCAN and HSE06 bands of a free sheet in VASP, on 18×18 k-points (3 atoms): 364 s on 16 vCPUs (AMD EPYC).", "r²SCAN bands of a free sheet with spin–orbit coupling in VASP, on 36×36 k-points (3 atoms): 452 s on 16 vCPUs (AMD EPYC).", "r²SCAN and HSE06 bands of a free sheet in VASP, on 12×12 k-points (3 atoms): 125 s on 16 vCPUs (Intel Xeon).", "r²SCAN bands of a free sheet with spin–orbit coupling in VASP, on 24×24 k-points (3 atoms): 272 s on 16 vCPUs (AMD EPYC).", "r²SCAN+rVV10 search for the stack's spacing in VASP, on 2×2 k-points (75 atoms): 2,132 s on 60 vCPUs (AMD EPYC).", "r²SCAN+rVV10 relaxation of the stack in VASP, on 2×2 k-points (75 atoms): 1,606 s on 60 vCPUs (AMD EPYC).", "r²SCAN+rVV10 energy and dipole of the stack in VASP, on 2×2 k-points (75 atoms): 973 s on 60 vCPUs (AMD EPYC).", "r²SCAN+rVV10 energy and dipole of the stack's lower sheet in VASP, on 2×2 k-points (39 atoms): 497 s on 60 vCPUs (Intel Xeon).", "r²SCAN+rVV10 energy and dipole of the stack's upper sheet in VASP, on 2×2 k-points (36 atoms): 441 s on 60 vCPUs (AMD EPYC)."]}